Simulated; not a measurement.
{"formula": "MgAg5Au5", "space_group": "P-1", "property": "electric field gradients and quadrupole couplings", "method": {"name": "r²SCAN", "program": "dft", "known_error": "These runs use's own PAW data, which differ from the ground state's."}, "notes": ["The gradients are for atoms at rest. Vzz is the tensor's principal value of largest size. A coupling is the size of eQVzz/h, for the isotope's tabulated quadrupole moment Q (Stone, IAEA, INDC(NDS)-0833, 2021). A site's number counts its element's sites in the structure's order.", "Spin–orbit coupling is left out, which can move the gradients at and beside Au. In our tests it moved some heavy elements' by next to nothing, and Bi's in Bi₂Se₃ by over half."], "caution": "Some of these results are doubtful; see the notes after them.", "structure": {"cell": {"a": 5.589, "b": 5.657, "c": 6.749, "alpha": 76.35, "beta": 78.16, "gamma": 78.65}, "sites": [["Mg", "1a", 0, 0, 0], ["Ag", "1c", 0, 0.5, 0], ["Ag", "2i", 0.1448, 0.154, 0.3445], ["Ag", "2i", 0.3615, 0.7737, 0.6914], ["Au", "1d", 0.5, 0, 0], ["Au", "2i", 0.2332, 0.6525, 0.3004], ["Au", "2i", 0.2834, 0.2981, 0.673]], "relaxed_in": "r²SCAN", "starting_structure": "a calculated one from the Alexandria database"}, "values": {"sites": {"Mg": {"Vzz_1e21_V_per_m2": 0.83, "asymmetry": 0.74, "isotope": "25Mg", "quadrupole_coupling_size_MHz": 3.97, "highest_NQR_line_MHz": 1.1}, "Ag1": {"Vzz_1e21_V_per_m2": -7.28, "asymmetry": 0.19}, "Ag2": {"Vzz_1e21_V_per_m2": -2.85, "asymmetry": 0.13}, "Ag3": {"Vzz_1e21_V_per_m2": 3.72, "asymmetry": 0.87}, "Au1": {"Vzz_1e21_V_per_m2": -18.3, "asymmetry": 0.27, "Vzz_axis": "at 26° to its shortest bond (to Au)", "isotope": "197Au", "quadrupole_coupling_size_MHz": 242, "highest_NQR_line_MHz": 123}, "Au2": {"Vzz_1e21_V_per_m2": 11.7, "asymmetry": 0.46, "Vzz_axis": "at 74° to its shortest bond (to Mg)", "isotope": "197Au", "quadrupole_coupling_size_MHz": 155, "highest_NQR_line_MHz": 80.1}, "Au3": {"Vzz_1e21_V_per_m2": -5.88, "asymmetry": 0.99, "isotope": "197Au", "quadrupole_coupling_size_MHz": 77.8, "highest_NQR_line_MHz": 44.8}}}, "ground_state": {"method": "r²SCAN", "program": "dft", "energy_above_hull_meV_per_atom": 99, "magnetic_order": "none"}, "notes_on_the_results": {"notes": ["At Au3, a coarser mesh of k-points changes the gradient by 6%.", "By Löwdin's projections in the DFT code, Au1's d orbitals hold 9.80 electrons, and dxy + dx²−y² − (dxz + dyz)/2 − dz² is +0.03, with z along the axis of Vzz; Au2's d orbitals hold 9.79 electrons, and dxy + dx²−y² − (dxz + dyz)/2 − dz² is −0.04, with z along the axis of Vzz; Au3's d orbitals hold 9.78 electrons, and dxy + dx²−y² − (dxz + dyz)/2 − dz² is +0.01, with z along the axis of Vzz. These counts move charge from anions to cations, so they compare only between sites with like neighbours, and to about 0.03 electron. A positive imbalance makes Vzz more positive, but uneven p orbitals, which aren't counted, often outweigh it.", "The gradient at Au1, Au2 and Au3 is less sure than the known error says. Those of linear gold(I) were 11 to 38% too small, and those of square-planar gold(III) up to 1.9 mm/s off, most of all where the measured one is near zero.", "At Mg, Ag1, Ag2 and Ag3, a coarser mesh of k-points may change the gradient by up to a quarter, or by 0.04 × 10²¹ V/m² where it is small.", "Where the asymmetry is near 1, Vzz's sign and axis say little."]}, "run_times": {"this_property": ["r²SCAN single point with electric field gradients (11 atoms, 960 k-points): 1.7 min on 16 vCPUs (Intel Xeon).", "r²SCAN single point with electric field gradients on a coarser k-mesh as a check (11 atoms, 486 k-points): 46 s on 16 vCPUs (Intel Xeon).", "r²SCAN single point (11 atoms, 486 k-points): 33 s on 16 vCPUs (Intel Xeon).", "Together these used 49 vCPU-minutes."]}}